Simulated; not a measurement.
{"formula": "NbAuZnGa", "space_group": "Pmmm", "property": "Bader charges", "method": {"name": "r²SCAN, with Bader's analysis of the density", "program": "our DFT code", "known_error": "In our tests on over 100 crystals, our DFT code's and VASP's mean charges of an element differed by 0.01 e in the median, and by about 0.3 e at most, in perchlorates, where our DFT code's match a calculation with all the electrons."}, "notes": ["A Bader charge is not an oxidation state: in a salt it's usually smaller, and in an alloy it also counts how the atoms share the space.", "Our own script averages the atoms' charges, and gives any maximum of the density on a bond between two like atoms of a non-metal or metalloid to those atoms.", "Electrons between the atoms, as in an electride, count as an atom's unless the density has a maximum there.", "The values leave out spin–orbit coupling."], "values": {"mean_charges_e": {"Nb": 1.02, "Au": -1.06, "Zn": 0.13, "Ga": -0.09}, "mean_basin_volumes_Å3": {"Nb": 15.0, "Au": 21.0, "Zn": 13.1, "Ga": 15.0}}, "structure": {"cell": {"a": 3.788, "b": 3.991, "c": 4.239}, "sites": [["Nb", "1a", 0, 0, 0], ["Au", "1g", 0, 0.5, 0.5], ["Zn", "1d", 0.5, 0, 0.5], ["Ga", "1f", 0.5, 0.5, 0]], "relaxed_in": "r²SCAN", "starting_structure": "a calculated one from the Alexandria database"}, "ground_state": {"method": "r²SCAN", "program": "our DFT code", "energy_above_hull_meV_per_atom": 59, "magnetic_order": "none"}, "run_times": {"this_property": ["Our DFT code, r²SCAN single point with Bader charges (4 atoms, 3,168 k-points): 46 s on 4 vCPUs (Intel Xeon)."]}}